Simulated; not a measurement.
{"material": "amorphous SiO₂/largely crystalline HfO₂ with an oxide layer of 75% Pm and 25% Lu", "family": "dipole layers between amorphous silica and largely crystalline hafnia", "design": {"dopant": "Pm", "codopant": "Lu", "share": 25}, "added_cations_1e14_per_cm2": {"Lu": 1.81, "Pm": 5.44}, "method": "Learned potentials made this structure. NEP89 quenched the two films, and PET-MAD relaxed them, and then, with every mass set to 25 u, melted the middle of the stack at 5000 K, held it at 3200 K for 4.5 ps, cooled it to 1400 K in 9 ps and then to 100 K, and relaxed it. r²SCAN in our DFT code at 500 eV (PAW, Γ point, dipole correction) then relaxed it for up to 12 steps, towards 0.12 eV/Å. Atoms tagged 0 stayed where the potentials put them, and those tagged 2 moved as one body. The undoped stacks' and crystalline oxides' values were calculated beforehand in our DFT code, with the same PAW files. A threshold shift is the vacuum step of a blank, which is the same stack with a layer of HfO₂, less this stack's. The learned potential is poor for open 4f shells, so it melted La in place of Pm, and only the DFT relaxation tells the two apart. There Pm is trivalent, with its 4f electrons held in the core, so their levels are left out of the gap.", "check_against_measurements": "This method missed its check: for six elements, differences between mean shifts were 0.32 V off, where 0.25 was allowed and predicting no change gives 0.44. That supports a large change's direction, and not its size. The other quantities are unchecked. No measured shift was compared for Lu. No measured shift was compared for Pm.", "limits": "There is no silicon channel, gate metal or fixed charge, and the layer was put at the interface by hand. The potentials have no explicit long-range electrostatics. PET-MAD's energies favour large dipoles more than r²SCAN's do, so it probably exaggerates differences between layers. The slab's free faces can set its gap. The melt's height is fixed by an assumed volume for each oxide, which the added thickness mostly repeats.", "note": "This is one small glass. Its step scatters from glass to glass by 0.6 to 1.2 V, depending on the layer, so only the mean of many is a prediction. A state's shares are as our DFT code divides it among the atoms, and another division would give other shares.", "caution": "Some of these results are doubtful; see the notes after them.", "zero_of_the_shifts": "The blank only adds HfO₂ to HfO₂, which should shift nothing, yet its vacuum step lies 0.26 ± 0.05 V from that of the stack with no layer, for an unknown cause. So the zero of these shifts is unsure by about that much, and those from the blank were mostly more negative than the measured ones.", "threshold_shift_of_all_cells_V": {"mean": -0.465, "standard_error": 0.071, "cells": 128, "mean_from_the_stack_with_no_layer": -0.201}, "r2SCAN": {"vacuum_step_hafnia_less_silica_eV": -1.71, "slab_gap_eV": 3.672, "highest_filled_state_shares": {"O": 0.87, "Si": 0.01, "Hf": 0.0, "Lu": 0.06, "Pm": 0.06}, "lowest_empty_state_shares": {"O": 0.4, "Si": 0.0, "Hf": 0.6, "Lu": 0.0, "Pm": 0.0}, "threshold_shift_V": 0.292, "largest_force_left_eV_per_angstrom": 0.12, "dopants": {"Lu": {"effective_coordination_number": 5.24, "oxygen_bond_angstrom": 2.217, "share_of_its_oxygens_on_Si": 0.4, "share_of_its_oxygens_on_Hf": 0.3}, "Pm": {"effective_coordination_number": 5.36, "oxygen_bond_angstrom": 2.374, "share_of_its_oxygens_on_Si": 0.48, "share_of_its_oxygens_on_Hf": 0.4}}, "Si_O_Si_bridges": 42, "oxygens_on_one_Si": 12, "O_O_bonds": 0}, "structure_from_the_learned_potentials": {"cell_angstrom": [10.5, 10.5, 29.0], "elements": "O O O O O O Si O O O O O Si Si O O Si O O Si O O Si Si O O O Si O Si Si O O O O O Si O O O Si O O Si Si Si O Si Si Si Si Si O O Si Si O O O O O Si O O Si O O O O O O O Hf O Hf Hf O Hf Hf Hf O Hf O O O O O O O Hf Hf O Hf Hf O O O O Hf O O O Hf O O O O Hf O O O O O Hf O O O Hf Hf Hf O Hf O O O Hf Hf O O O O O O O O O O Hf Hf O O O Hf O O Lu Pm O Pm O O Pm Pm O O O O Pm Pm O Lu O O O", "tags": "11011101000011110100001111110101011001101010001011111001111110011000000121112121222212212121211121221121211211122111211112222122112212222121112211111111111111111111", "positions_angstrom": [[8.669, 3.599, 11.466], [5.796, 0.019, 12.825], [5.738, 10.232, 6.14], [4.554, 2.226, 13.511], [10.378, 3.151, 15.611], [5.338, 9.974, 10.307], [6.43, 6.566, 7.369], [0.85, 5.798, 11.233], [1.25, 0.537, 7.253], [0.655, 1.933, 5.133], [3.642, 8.702, 6.578], [6.142, 5.999, 8.89], [5.899, 1.683, 12.844], [4.659, 5.99, 9.554], [10.065, 1.291, 8.904], [2.869, 6.033, 12.84], [0.728, 7.141, 7.77], [2.014, 2.364, 9.362], [9.621, 7.134, 5.223], [8.644, 1.46, 8.108], [10.139, 5.967, 7.527], [3.02, 0.403, 5.46], [3.229, 3.202, 10.04], [9.658, 0.532, 12.279], [4.469, 8.347, 12.339], [9.04, 9.694, 13.09], [9.546, 7.732, 11.322], [9.69, 2.588, 16.907], [0.461, 9.756, 5.028], [4.35, 6.713, 12.548], [0.999, 1.764, 8.29], [3.843, 4.561, 9.314], [2.16, 6.698, 7.117], [0.868, 7.482, 9.33], [6.371, 2.361, 11.468], [4.944, 6.432, 6.654], [1.363, 0.512, 5.637], [7.765, 2.375, 9.149], [10.044, 1.613, 13.384], [7.773, 0.113, 7.882], [4.12, 0.392, 9.66], [8.379, 9.39, 5.711], [1.908, 0.465, 16.1], [7.14, 9.61, 6.768], [4.124, 10.233, 6.518], [3.674, 7.267, 7.289], [7.06, 8.427, 11.855], [10.28, 2.947, 6.118], [0.569, 7.357, 10.899], [8.555, 8.206, 12.519], [1.904, 9.937, 11.685], [7.87, 2.406, 10.786], [2.626, 3.741, 11.462], [0.056, 8.493, 7.174], [9.87, 8.713, 5.721], [5.689, 9.295, 11.754], [0.444, 0.091, 11.414], [1.596, 8.321, 11.704], [4.29, 1.965, 10.104], [0.977, 4.353, 13.445], [8.482, 0.946, 11.257], [9.252, 5.818, 6.171], [8.962, 2.128, 6.656], [4.848, 6.117, 11.138], [1.792, 4.944, 12.216], [9.746, 4.379, 5.527], [3.961, 7.389, 8.884], [6.796, 8.162, 7.432], [7.65, 5.815, 6.576], [4.055, 0.388, 8.011], [0.745, 3.134, 7.433], [2.783, 10.273, 10.341], [5.235, 6.779, 22.442], [8.835, 1.682, 20.235], [5.213, 0.508, 18.306], [8.974, 5.726, 18.534], [5.234, 2.895, 23.915], [7.015, 8.248, 19.757], [3.485, 4.191, 23.545], [1.82, 0.475, 18.052], [1.735, 2.896, 23.918], [6.986, 9.442, 23.543], [10.485, 0.412, 22.157], [6.985, 2.941, 21.961], [5.042, 6.287, 13.91], [5.237, 8.147, 23.913], [5.235, 0.087, 23.967], [5.209, 1.732, 20.326], [3.483, 2.94, 21.96], [1.773, 6.057, 18.486], [3.485, 9.441, 23.543], [8.685, 9.493, 20.094], [6.983, 4.191, 23.545], [10.337, 3.097, 19.866], [10.436, 9.934, 18.197], [1.519, 5.783, 16.557], [3.485, 0.413, 22.154], [8.55, 4.328, 20.165], [8.733, 6.777, 22.443], [10.488, 8.192, 21.957], [5.521, 4.108, 19.446], [8.967, 6.164, 16.564], [10.485, 9.439, 23.544], [3.547, 9.763, 17.964], [3.486, 5.664, 22.156], [5.414, 0.963, 16.302], [6.949, 6.608, 18.376], [1.734, 6.777, 22.441], [8.853, 1.197, 16.642], [0.328, 4.856, 19.161], [3.498, 7.203, 18.301], [8.735, 8.146, 23.914], [8.734, 0.088, 23.972], [7.092, 3.001, 19.891], [1.708, 2.166, 20.276], [5.22, 7.038, 20.301], [10.486, 2.939, 21.963], [8.611, 0.335, 18.565], [0.044, 8.563, 19.846], [3.596, 2.965, 19.872], [8.822, 3.616, 17.847], [5.236, 1.528, 22.443], [3.486, 8.19, 21.958], [1.735, 5.337, 23.968], [5.234, 5.337, 23.97], [5.006, 5.821, 18.57], [1.735, 1.527, 22.445], [8.736, 2.896, 23.918], [5.884, 8.75, 15.287], [3.157, 4.708, 19.034], [8.731, 5.337, 23.971], [6.984, 5.663, 22.156], [1.74, 7.161, 20.301], [6.988, 8.192, 21.958], [1.734, 8.146, 23.912], [6.987, 0.415, 22.155], [1.736, 0.087, 23.971], [3.514, 8.565, 19.799], [10.484, 4.191, 23.547], [3.521, 1.775, 18.291], [5.335, 9.534, 19.823], [8.788, 7.024, 20.219], [8.737, 1.529, 22.446], [10.483, 5.664, 22.157], [6.95, 1.616, 18.468], [3.239, 5.712, 15.231], [6.839, 6.536, 15.525], [8.634, 7.268, 13.833], [3.683, 9.573, 15.035], [3.319, 3.62, 15.309], [1.809, 9.707, 19.862], [0.18, 7.437, 15.723], [8.924, 3.767, 13.728], [7.014, 4.339, 14.949], [4.928, 5.451, 16.628], [2.351, 7.791, 15.098], [2.506, 10.49, 13.07], [1.84, 2.196, 14.312], [7.332, 10.406, 15.219], [7.166, 9.547, 17.987], [5.366, 3.027, 15.367], [0.289, 2.076, 18.09], [7.042, 1.886, 14.002], [0.044, 7.288, 18.259]]}, "structure_after_r2SCAN": {"cell_angstrom": [10.5, 10.5, 29.0], "elements": "O O O O O O Si O O O O O Si Si O O Si O O Si O O Si Si O O O Si O Si Si O O O O O Si O O O Si O O Si Si Si O Si Si Si Si Si O O Si Si O O O O O Si O O Si O O O O O O O Hf O Hf Hf O Hf Hf Hf O Hf O O O O O O O Hf Hf O Hf Hf O O O O Hf O O O Hf O O O O Hf O O O O O Hf O O O Hf Hf Hf O Hf O O O Hf Hf O O O O O O O O O O Hf Hf O O O Hf O O Lu Pm O Pm O O Pm Pm O O O O Pm Pm O Lu O O O", "tags": "11011101000011110100001111110101011001101010001011111001111110011000000121112121222212212121211121221121211211122111211112222122112212222121112211111111111111111111", "positions_angstrom": [[8.725, 3.717, 11.389], [5.921, 0.075, 12.805], [5.738, 10.232, 6.14], [4.709, 2.295, 13.432], [10.624, 3.291, 15.402], [5.478, 10.058, 10.264], [6.43, 6.566, 7.369], [1.043, 5.89, 11.131], [1.25, 0.537, 7.253], [0.655, 1.933, 5.133], [3.642, 8.702, 6.578], [6.142, 5.999, 8.89], [6.05, 1.741, 12.771], [4.657, 5.989, 9.526], [10.068, 1.283, 8.893], [3.014, 6.1, 12.817], [0.728, 7.141, 7.77], [2.024, 2.367, 9.363], [9.621, 7.134, 5.223], [8.644, 1.46, 8.108], [10.139, 5.967, 7.527], [3.02, 0.403, 5.46], [3.249, 3.218, 10.012], [9.81, 0.658, 12.196], [4.607, 8.409, 12.236], [9.141, 9.878, 13.065], [9.703, 7.818, 11.355], [9.947, 2.729, 16.692], [0.461, 9.756, 5.028], [4.496, 6.781, 12.478], [0.999, 1.764, 8.29], [3.817, 4.586, 9.272], [2.16, 6.698, 7.117], [0.911, 7.579, 9.299], [6.454, 2.39, 11.369], [4.944, 6.432, 6.654], [1.363, 0.512, 5.637], [7.8, 2.44, 9.097], [10.295, 1.764, 13.231], [7.773, 0.113, 7.882], [4.215, 0.433, 9.642], [8.379, 9.39, 5.711], [2.228, 0.753, 15.892], [7.14, 9.61, 6.768], [4.124, 10.233, 6.518], [3.674, 7.267, 7.289], [7.222, 8.525, 11.814], [10.28, 2.947, 6.118], [0.71, 7.451, 10.874], [8.71, 8.374, 12.503], [2.03, 10.0, 11.678], [7.956, 2.503, 10.725], [2.7, 3.761, 11.463], [0.056, 8.493, 7.174], [9.87, 8.713, 5.721], [5.834, 9.371, 11.704], [0.56, 0.104, 11.345], [1.754, 8.376, 11.7], [4.342, 2.016, 10.048], [1.022, 4.478, 13.346], [8.62, 1.068, 11.197], [9.252, 5.818, 6.171], [8.962, 2.128, 6.656], [4.92, 6.102, 11.095], [1.916, 5.033, 12.164], [9.746, 4.379, 5.527], [3.961, 7.389, 8.884], [6.796, 8.162, 7.432], [7.65, 5.815, 6.576], [4.055, 0.388, 8.011], [0.745, 3.134, 7.433], [2.913, 10.299, 10.346], [5.511, 7.039, 22.188], [9.098, 1.908, 20.0], [5.459, 0.729, 18.09], [9.227, 5.929, 18.324], [5.51, 3.155, 23.662], [7.282, 8.473, 19.488], [3.76, 4.451, 23.292], [2.096, 0.713, 17.832], [2.011, 3.156, 23.664], [7.262, 9.702, 23.289], [10.761, 0.672, 21.903], [7.26, 3.201, 21.707], [5.266, 6.386, 13.799], [5.513, 8.407, 23.659], [5.51, 0.348, 23.714], [5.484, 1.96, 20.083], [3.759, 3.2, 21.707], [2.017, 6.273, 18.258], [3.761, 9.702, 23.289], [8.938, 9.713, 19.861], [7.258, 4.451, 23.291], [10.598, 3.318, 19.605], [10.714, 10.183, 18.003], [1.697, 5.875, 16.367], [3.761, 0.673, 21.9], [8.799, 4.558, 19.937], [9.009, 7.038, 22.189], [10.764, 8.452, 21.703], [5.782, 4.311, 19.196], [9.155, 6.267, 16.364], [10.761, 9.699, 23.29], [3.809, 9.972, 17.724], [3.762, 5.924, 21.902], [5.637, 1.118, 16.094], [7.202, 6.834, 18.14], [2.01, 7.037, 22.187], [9.102, 1.344, 16.408], [0.584, 5.097, 18.974], [3.756, 7.403, 18.028], [9.011, 8.406, 23.66], [9.01, 0.348, 23.718], [7.362, 3.217, 19.63], [1.981, 2.385, 20.027], [5.479, 7.273, 20.059], [10.762, 3.199, 21.709], [8.867, 0.547, 18.341], [0.313, 8.798, 19.585], [3.868, 3.196, 19.624], [9.109, 3.747, 17.688], [5.512, 1.788, 22.189], [3.762, 8.451, 21.705], [2.01, 5.597, 23.714], [5.51, 5.597, 23.716], [5.269, 6.031, 18.354], [2.011, 1.788, 22.191], [9.012, 3.157, 23.664], [6.052, 8.833, 15.189], [3.416, 4.954, 18.846], [9.007, 5.597, 23.718], [7.259, 5.924, 21.902], [1.998, 7.402, 20.047], [7.264, 8.452, 21.704], [2.01, 8.406, 23.658], [7.263, 0.676, 21.901], [2.012, 0.347, 23.717], [3.781, 8.776, 19.529], [10.76, 4.451, 23.293], [3.798, 2.006, 18.055], [5.608, 9.751, 19.572], [9.069, 7.261, 19.969], [9.013, 1.789, 22.192], [10.758, 5.924, 21.904], [7.206, 1.817, 18.22], [3.486, 5.9, 15.146], [7.06, 6.651, 15.345], [8.827, 7.493, 13.856], [3.88, 9.739, 14.93], [3.497, 3.822, 15.104], [2.096, 9.931, 19.634], [0.382, 7.467, 15.512], [9.114, 3.78, 13.592], [7.264, 4.488, 14.727], [5.237, 5.542, 16.446], [2.574, 7.99, 15.032], [2.626, 10.607, 13.042], [2.034, 2.36, 14.145], [7.436, 10.537, 15.138], [7.453, 9.751, 17.722], [5.562, 3.248, 15.196], [0.579, 2.278, 17.852], [7.249, 1.966, 13.866], [0.298, 7.526, 17.968]]}, "notes_on_the_results": {"known_limit": "Where our DFT code holds a lanthanide's 4f shell in the core, it uses pslibrary's PAW files with an added f projector. That projector was set by agreement with VASP, so a repeat in VASP isn't wholly independent. "}, "run_times": ["melt and quench of 2 cells with the learned potential PET-MAD, 64 runs (164 atoms): 3,929 to 6,379 s each on 4 vCPUs (AMD EPYC).", "r²SCAN relaxation in our DFT code, 128 runs (164 atoms): 197 to 1,053 s each on 16 vCPUs (AMD EPYC, Intel Xeon).", "HSE06 single point in our DFT code, 4 runs (164 atoms): 778 to 956 s each on 16 vCPUs (AMD EPYC, Intel Xeon)."]}